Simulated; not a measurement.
{"formula": "InSe", "space_group": "P-6m2", "property": "point defect", "of": {"defect": "In vacancy", "site": ["In", "2h", "1/3", "2/3", 0.4173]}, "method": {"name": "HSE06 supercell at one k-point, with the atoms held where r²SCAN+rVV10 left them after a search in PBEsol, and corrected for its size", "program": "VASP 6.6.1, with our DFT code for the band gap and the permittivities, and pydefect 0.10.1 for the correction", "known_error": "This sort of defect wasn't checked systematically, but donors' levels deeper than 0.1 eV were 0.3 eV from measured ones on average, and anion vacancies' 0.5 eV."}, "notes": ["Only the nearest neighbours are listed, so longer bonds may be left out."], "caution": "Some of these results are doubtful; see the notes after them.", "structure": {"cell": {"a": 4.019, "c": 16.836}, "sites": [["In", "2g", 0, 0, 0.0827], ["In", "2h", "1/3", "2/3", 0.4173], ["Se", "2g", 0, 0, 0.342], ["Se", "2i", "2/3", "1/3", 0.158]], "relaxed_in": "r²SCAN+rVV10", "starting_structure": "a calculated one from the Materials Project"}, "values": {"host_band_gap_eV": 1.15, "stable_charges": [0, -1], "further_charges_may_be_stable": true, "transition_levels": [{"charges": "0/-1", "above_valence_band_eV": null, "below_conduction_band_eV": null}]}, "ground_state": {"method": "r²SCAN+rVV10", "program": "our DFT code", "energy_above_hull_meV_per_atom": 0, "magnetic_order": "none"}, "notes_on_the_results": {"notes": ["Charges from +3 to −3 were calculated, in a supercell of 56 atoms whose images lie 10.6 Å apart. There, at one mean-value k-point, away from Γ, VASP relaxed 23 defect structures with PBEsol, and then, with r²SCAN+rVV10, the best at each charge that the defect held. A relaxation stops, often at its first step in the second functional, once it is predicted to gain under 4 meV more in the first or 8 meV in the second, and that gain is counted. One that runs out of steps may have up to 50 meV left. The size correction (after Kumagai and Oba) uses a static permittivity taken as 7.6 to 10.7 by axis. In our DFT code's perturbation theory with r²SCAN a polar vibration is too near zero in frequency to fix the permittivity, and that vibration is taken as real and very soft. Of two sites it is on the one that is lowest at a charge of +1, by 0.38 eV in PBEsol. Its other charges were started only there, and on another site its levels may differ.", "VASP then ran HSE06 on two of the defect's structures and on the perfect cell, with the atoms held. Those are the states that were stable in r²SCAN or might become so, and the hybrid hasn't tested any other charge. The valence-band top is the perfect cell's highest level, moved by r²SCAN's step from its k-point to the true top, and the gap of 1.1 eV is HSE06's by our DFT code.", "A carrier is widely spread in the hybrid. In so small a cell its exchange with itself and the size correction then make its level too deep, so that isn't settled. In our tests such acceptors came out 0.15 to 0.35 eV deeper than measured.", "As the Fermi level rises through the gap, the defect's charge goes from 0 to −1. (0/−1) isn't settled, and came out 0.06 eV above the valence-band top and 1.08 eV below the conduction-band bottom. No positive state was found to be stable in the gap.", "Counting from the valence-band top, the study from r²SCAN+rVV10's energies, in the same gap, has (0/−1) shallow, about 0.039 eV from the valence-band top by a hydrogen-like model.", "At a charge of 0, with one unpaired electron, one In atom nearby moves 1.4 Å, to lie between two empty sites, and then has 6 Se at 2.85 to 2.91 Å. At a charge of −1, one In atom nearby moves 1.4 Å, to lie between two empty sites, and then has 6 Se at 2.86 to 2.93 Å.", "At a charge of 0 a carrier has a wide orbital, which in so small a cell gains up to 0.08 eV too much by exchange with itself, so it may be bound that much less.", "The study in r²SCAN has these doubts, which the hybrid hasn't tested. Two or more of the vacancy's holes can bond the anions around it in many ways, and the search began from few of those. In our tests on cations' vacancies a wider one lowered some states by over 1 eV, and changed the stable charges of 25 of 38, mostly by adding a positive one low in the gap. So at the charges that hold that many holes the energy may be too high, and a stable charge or a level may be missing or wrong.", "The remaining notes are on the crystal's structure and ground state.", "At its size, the gap in r²SCAN+rVV10 is typically 20 to 40% too narrow, by our tests, and can be under half the real one."]}, "run_times": {"this_property": ["Our DFT code, r²SCAN single point, 2 runs (8 atoms): 5 s (72 k-points) and 11 s (243 k-points) on 4 vCPUs (AMD EPYC).", "Our DFT code, r²SCAN single point with band energies, 3 runs (8 atoms): from 10 s (128 k-points, bands at 3 k-points) to 23 s (128 k-points, bands at 78 k-points) on 4 vCPUs (AMD EPYC), summing to 44 s.", "Our DFT code, HSE06 single point (8 atoms, 98 k-points): 39 s on 16 vCPUs (AMD EPYC).", "Our DFT code, r²SCAN DFPT Γ-point phonons, permittivity and Born charges with their ground state (8 atoms, 128 k-points, 128-point k-mesh for the density and further k-points of its own for the field's response): 47 s on 16 vCPUs (AMD EPYC).", "pydefect, finite-size charge corrections, 27 runs: 2 to 3 s each on 4 vCPUs, summing to 56 s.", "Its runs, timed or not, include those on the perfect crystal, and the semilocal search for the defect's structures."]}}